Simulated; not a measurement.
{"formula": "Sn3TeSe8", "space_group": "R-3m", "property": "point defect", "of": {"defect": "Sn on Te's site"}, "method": {"name": "r²SCAN+rVV10 supercell at one k-point, searched from several starting structures in PBEsol, corrected for its size, and set against HSE06's band edges", "program": "VASP 6.6.1, with our DFT code for the band edges and the permittivity, and pydefect 0.10.1 for the correction", "known_error": "This sort of defect wasn't checked systematically, but donors' levels deeper than 0.1 eV were 0.4 eV from measured ones on average, and anion vacancies' 0.6 eV; formation energies were 0.5 eV off for Schottky and Frenkel pairs, nearly all in halides, and a like calculation of neutral oxygen vacancies was 0.8 eV off; those tests had no host whose gap r²SCAN closes."}, "notes": ["Only the nearest neighbours are listed, so longer bonds may be left out."], "caution": "Some of these results are doubtful; see the notes after them.", "values": {"host_band_gap_eV": 0.3, "stable_charges": [0], "further_charges_may_be_stable": true, "transition_levels": [], "formation_energy_with_fermi_level_at_valence_band_top_eV": {"0": -0.12}, "formation_energy_with_fermi_level_in_mid_gap_eV": -0.12, "growth_for_these_energies": {"favours_the_defect": "most", "chemical_potentials_from_elements_at_0_K_eV": {"Sn": -1.29, "Te": 0.0}, "in_equilibrium_with": ["the phases into which the crystal would decompose, in its place", "solid SnSe₂ from the Materials Project", "solid TeSe₂ from the Materials Project"]}}, "structure": {"cell": {"a": 7.705, "c": 18.905}, "sites": [["Sn", "9d", 0.5, 0, 0.5], ["Te", "3b", 0, 0, 0.5], ["Se", "6c", 0, 0, 0.2492], ["Se", "18h", 0.1618, 0.8382, 0.0815]], "relaxed_in": "r²SCAN+rVV10", "starting_structure": "a calculated one from the Alexandria database"}, "ground_state": {"method": "r²SCAN+rVV10", "program": "our DFT code", "energy_above_hull_meV_per_atom": 14, "magnetic_order": "none"}, "notes_on_the_results": {"notes": ["Its formation energy is below zero at every Fermi level, so either the crystal takes up this defect in bulk, or a competing phase that would limit it isn't listed.", "Charges from 0 to −2 were calculated, in a supercell of 48 atoms whose images lie 10.9 Å apart. There, at one mean-value k-point, away from Γ, VASP relaxed seven defect structures with PBEsol, and then, with r²SCAN+rVV10, the best at each charge that the defect held. A relaxation stops, often at its first step in the second functional, once it is predicted to gain under 4 meV more in the first or 8 meV in the second, and that gain is counted. One that runs out of steps may have up to 50 meV left. The size correction (after Kumagai and Oba) uses a static permittivity of 7 to 35 by axis, from our DFT code's perturbation theory with r²SCAN. That functional gives this crystal next to no gap, so the permittivity is a rough one, from a coarse k-mesh that avoids the points of high symmetry.", "Aligned by the mean electrostatic potential, HSE06's valence-band top lies 0.13 eV below r²SCAN+rVV10's, and its conduction-band bottom 0.17 eV above r²SCAN+rVV10's, whose gap is 0.01 eV with the supercell's settings. Since its bands meet or nearly do, r²SCAN+rVV10's edges needn't be the same states as HSE06's, so whatever rests on them is rough. Spin–orbit coupling is left out, and may narrow that gap by up to a few tenths of an eV. Unless it is said below, a deep level stays put while those edges move, so its depth changes by that edge's shift.", "The defect is neutral at every Fermi level, with no level in the gap.", "At a charge of 0, it has 6 Se at 2.71 Å, where Te had 6 Se at 2.80 Å.", "These energies put the crystal 14 meV per atom above its competing phases of other formulas, which is within the functional's error, so it is taken as level with them, which narrows the chemical potentials' range or fixes them.", "No run was made at a positive charge, since the search stops where PBEsol shows no level of the defect's own for more holes, so such a state isn't ruled out.", "The remaining notes are on the crystal's structure and ground state.", "The crystal's relaxation began in space group C2/m with 12 atoms in the primitive cell, and ended within 0.03 Å of the higher symmetry of space group R-3m.", "The ground state's bands, in r²SCAN+rVV10, touch or overlap only slightly, and that functional can close a real gap."]}, "run_times": {"this_property": ["Our DFT code, r²SCAN single point, 2 runs (12 atoms): 13 s (3×3×3 k-mesh) and 33 s (5×5×5 k-mesh) on 4 vCPUs (Intel Xeon).", "Our DFT code, r²SCAN single point (12 atoms, 300 k-points): 24 s on 16 vCPUs (Intel Xeon).", "Our DFT code, r²SCAN single point with band energies, 3 runs (12 atoms, 5×5×5 k-mesh): from 11 s (bands at 30 k-points) to 26 s (bands at 240 k-points) on 16 vCPUs (Intel Xeon), summing to 50 s.", "Our DFT code, r²SCAN single point with band energies (12 atoms, 4×4×4 k-mesh, bands at 4 k-points): 20 s on 4 vCPUs (Intel Xeon).", "Our DFT code, HSE06 single point with band energies (12 atoms, 48 k-points, bands at 2 k-points): 3.5 min on 16 vCPUs (Intel Xeon).", "Our DFT code, r²SCAN DFPT permittivity and Born charges with their ground state (12 atoms, 3×3×3 k-mesh): 4.4 min on 16 vCPUs (Intel Xeon).", "Our DFT code, r²SCAN DFPT Γ-point phonons with their ground state (12 atoms, 3×3×3 k-mesh): 14 min on 16 vCPUs (Intel Xeon).", "pydefect, finite-size charge corrections, 4 runs: 2 to 3 s each on 4 vCPUs (Intel Xeon), summing to 9 s.", "Its runs, timed or not, include those on the perfect crystal, and any on an element, but not those behind its hull of competing phases."]}}